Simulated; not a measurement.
{"subject": "AlSb with O on 6.25% of the Sb sites (1.1×10²¹ cm⁻³)", "series": ["Dopants on 6.25% of the Sb sites of AlSb (1.1×10²¹ cm⁻³)", "O on Sb in AlSb"], "host": {"name": "AlSb", "space_group": "F-43m", "conventional_vectors_ang": {"a": [6.158, 0.0, 0.0], "b": [0.0, 0.0, 6.158], "c": [0.0, -6.158, 0.0]}, "about": "Its lattice was relaxed beforehand in our DFT code, with r²SCAN+rVV10.", "conduction_edge_at": "0.88 of the way from Γ to X", "valence_edge_at": "Γ"}, "cell": {"about": "One neutral dopant in a periodic cell with the undoped lattice, so the dopants form an ordered array, all of them substitutional, with no pairs, clusters or compensating defects. It doesn't show whether so much can be dissolved, or how much of it would be active in a real sample. In particular, one neutral dopant can't form a negative DX centre by taking another's electron.", "formula": "Al16Sb15O", "nearest_dopants_apart_ang": 10.7, "vectors_ang": [[-6.158, 6.158, 6.158], [6.158, -6.158, 6.158], [6.158, 6.158, -6.158]]}, "structure": {"method": "r²SCAN in VASP 6.6.1 (our patched build), on a k-mesh of 3×3×3, through Γ, with our own optimiser. PBEsol first relaxed 6 starts with no symmetry in a cell of 64 atoms: the dopant on its site, with its neighbours moved out or in, with a bond broken in either of two ways, and shaken. r²SCAN then relaxed the lowest few there, each with the symmetry that it nearly had, and the best once more with no symmetry and a bond stretched. The lowest, and up to three others that might be lower at this concentration, were then relaxed in this cell. A form with less symmetry is taken only if it's lower by about 0.03 eV. In r²SCAN, a dopant whose valence differs from the replaced atom's began with a moment, and unless one is given lost it, or was lower without it. A hybrid's own relaxation, which wasn't run, might trap a carrier that this leaves free.", "site": "Sb site, beside 4 Al", "point_group": "3m", "keeps_the_site's_symmetry": false, "dopant's_move_ang": 0.74, "bonds_ang": ["Al 1.923", "Al 1.923", "Al 1.923", "Al 3.458"], "moment_bohr_magnetons": 0.94, "the_replaced_atom's_bonds_ang": ["Al 2.667", "Al 2.667", "Al 2.667", "Al 2.667"], "atoms_near_the_dopant_ang": ["O 0.000 0.000 0.000", "Al -0.858 0.858 1.492", "Al -0.858 -1.492 -0.858", "Al 1.492 0.858 -0.858", "Al 1.997 -1.997 1.997", "Sb 0.419 2.606 -2.606", "Sb -2.606 2.606 0.419", "Sb -2.606 -0.419 -2.606"]}, "lattice_strain": {"method": "r²SCAN in VASP 6.6.1 (our patched build): the doped cell's stress, less the undoped cell's and corrected for the plane waves' cutoff and the forces left on its atoms, over the host's stiffness. This is the strain that would free the cell, to first order, averaged over the dopant's orientations. It includes the free carriers' own effect. The bands below are at the undoped lattice, and the gap's further change is the undoped host's under this strain, in r²SCAN.", "known_error": "Against measured lattices, for 17 dopants in Si, Ge, diamond, GaAs, GaSb and two oxides, the median error in the strain over the dopants' density was 0.25 Å³, or 9%, with every sign right, which passed our check. In those oxides, Nb's in SrTiO₃ was 1% too large, and Sn's in In₂O₃ 37% too small. It has no layered host.", "mean_linear_strain_percent": -1.3, "linear_strain_over_the_dopants'_density_ang3": -12.15, "gap's_further_change_eV": -0.054}, "bands": {"method": "Each method is a self-consistent run in VASP 6.6.1 (our patched build) on the structure above, with a Gaussian smearing of 0.08 eV and no spin–orbit coupling. Our own script unfolds its orbitals by projecting them on the host's Bloch states. A doped cell's band edge is where most of the weight of the host's edge state has gone, so the dopant's own states may lie in the gap beyond it. Where the dopant splits degenerate states, an edge or valley is the mean of those that fold onto one k-point of the cell. Changes are from the same cell with no dopant, and an edge's own shift is against the mean potential at the cores of the host's atoms beyond the dopant's neighbours. A share on an atom is that of the weight within all the atoms' spheres. Carriers count as free where over half of their orbital (or 35%, if that gives a whole number of them) lies on the host's few states nearest the edge, or nearly all on its nearest dozen, and the edge itself holds some. Two filled orbitals that share one such state evenly count as one. The plane waves reach 430 eV, with the PAW files Al_GW, O_GW and Sb_GW. The array folds host states near the conduction edge onto each other, and the dopant's self-consistent potential mixes them. The scattering potential is the root-mean-square matrix element between those that first become nearly level, about 0.02 eV from the edge and 1.02 Å⁻¹ apart, times the cell's volume. Where a second band is nearly level at the same wavevector, the mean includes the element with it too, which may be zero by symmetry. In the Born approximation the rate of scattering between them goes as its square. It isn't a mobility, and says nothing of scattering between other states. It's left out where the dopant mixes them strongly with further levels. Levels are from the doped cell's valence edge, and their ranges are over the k-points that were run. The dopant's own are the states with over a quarter of their weight on it, within the energies that were looked at. For these levels, an edge that isn't well defined is taken as the undoped cell's, aligned by the potential at the cores, or, in a cell with no free carriers or partly filled band, as its lowest empty level, if that is higher.", "known_error": "Which of a dopant's carriers are bound, and its own levels, weren't checked against measurements, and one dopant in a cell can't be a mixture of charge states. Mo on 6.25% of In₂O₃'s In sites has no free electrons here in HSE06, though measured Mo-doped films have 2 to 5×10²⁰ cm⁻³. In our tests on F in ZnO and Al in Si, a cutoff of 620 eV with finer grids moved the meta-GGAs' change of gap, Fermi level and mass by at most 1%. For Al in 54 atoms of Si, a finer k-mesh moved HSE06's by 3%, 1% and under 1%. The array's shape matters. For 147 dopants in two shapes of cell, scaled to one concentration, r²SCAN's change of gap differed by a median of 0.012 eV (28% of it), and for one in ten by over 0.04 eV, or more than its own size.", "HSE06, a screened hybrid": {"k_mesh": "2×2×2, shifted off Γ", "spin": "It was started with a moment, and the array's moments are all parallel. An edge's level is the two spins' mean.", "outcome": "It gives no free carriers.", "moment_bohr_magnetons": {"cell": 1.0, "in_the_dopant's_sphere": 0.04, "in_its_neighbours'": 0.15}, "undoped_gap_eV": 1.738, "gap_change_eV": 0.082, "conduction_edge": {"shift_eV": 0.032, "weight_kept_percent": 73, "on_the_dopant_percent": 0.6, "minority_spin_over_majority_eV": 0.049}, "valence_edge": {"shift_eV": -0.05, "weight_kept_percent": 68, "on_the_dopant_percent": 0.9, "split_in_the_majority_spin_between": [{"shift_eV": -0.215, "weight_percent": 9}, {"shift_eV": -0.081, "weight_percent": 50}, {"shift_eV": 0.063, "weight_percent": 17}], "minority_spin_over_majority_eV": -0.012}, "gap_between_the_cell's_filled_and_empty_bands_at_the_k_points_run_eV": 0.122, "next_valleys": [{"band": "conduction", "at": "L", "from_the_edge_when_undoped_eV": 0.191, "change_eV": null}, {"band": "conduction", "at": "Γ", "from_the_edge_when_undoped_eV": 0.524, "change_eV": null}], "scattering_potential_for_electrons_eV_ang3": 100.0, "impurity_bands_in_the_gap": [{"spin": "majority", "range_at_its_few_k_points_eV": [0.11, 0.55], "on_the_dopant_percent": 7, "on_its_neighbours_percent": 27, "can_hold_electrons": 1}, {"spin": "minority", "range_at_its_few_k_points_eV": [0.67, 1.45], "on_the_dopant_percent": 8, "on_its_neighbours_percent": 27, "can_hold_electrons": 1}, {"spin": "majority", "range_at_its_few_k_points_eV": [1.57, 1.82], "on_the_dopant_percent": 4, "on_its_neighbours_percent": 29, "can_hold_electrons": 1}], "energies_looked_at_eV": [-0.9, 3.4], "notes": ["The cell's own gap is narrower than that between these edges, since other states lie between them.", "Its k-mesh is too coarse to give a wide band's mean level or filling, and may part one such band into several entries."]}, "r²SCAN, a meta-GGA": {"k_mesh": "6×6×6, shifted off Γ", "spin": "It was started with a moment, and the array's moments are all parallel. An edge's level is the two spins' mean.", "outcome": "It gives no free carriers.", "moment_bohr_magnetons": {"cell": 0.99, "in_the_dopant's_sphere": 0.04, "in_its_neighbours'": 0.16}, "undoped_gap_eV": 1.469, "gap_change_eV": 0.087, "conduction_edge": {"shift_eV": 0.028, "weight_kept_percent": 71, "on_the_dopant_percent": 0.6, "split_in_the_minority_spin_between": [{"shift_eV": 0.049, "weight_percent": 71}, {"shift_eV": 0.251, "weight_percent": 8}], "minority_spin_over_majority_eV": 0.042}, "valence_edge": {"shift_eV": -0.059, "weight_kept_percent": 70, "on_the_dopant_percent": 0.9, "split_in_the_majority_spin_between": [{"shift_eV": -0.085, "weight_percent": 50}, {"shift_eV": 0.016, "weight_percent": 20}], "minority_spin_over_majority_eV": -0.005}, "gap_between_the_cell's_filled_and_empty_bands_at_the_k_points_run_eV": -0.005, "next_valleys": [{"band": "conduction", "at": "L", "from_the_edge_when_undoped_eV": 0.229, "change_eV": null}, {"band": "conduction", "at": "Γ", "from_the_edge_when_undoped_eV": 0.626, "change_eV": null}], "scattering_potential_for_electrons_eV_ang3": 110.0, "impurity_bands_in_the_gap": [{"spin": "majority", "mean_eV": 0.37, "range_eV": [0.08, 0.46], "filled_percent": 100, "on_the_dopant_percent": 7, "on_its_neighbours_percent": 26, "can_hold_electrons": 1}, {"spin": "minority", "mean_eV": 1.01, "range_eV": [0.45, 1.19], "filled_percent": 0, "on_the_dopant_percent": 8, "on_its_neighbours_percent": 25, "can_hold_electrons": 1}, {"spin": "majority", "mean_eV": 1.41, "range_eV": [1.14, 1.55], "filled_percent": 0, "on_the_dopant_percent": 4, "on_its_neighbours_percent": 29, "can_hold_electrons": 1}], "energies_looked_at_eV": [-0.9, 3.0], "notes": ["The cell's own gap is negative, as its filled and empty bands overlap."]}, "TASK, a meta-GGA made for band gaps": {"k_mesh": "6×6×6, shifted off Γ", "spin": "It was started with a moment, and the array's moments are all parallel. An edge's level is the two spins' mean.", "outcome": "It gives no free carriers.", "moment_bohr_magnetons": {"cell": 1.0, "in_the_dopant's_sphere": 0.03, "in_its_neighbours'": 0.21}, "undoped_gap_eV": 2.083, "conduction_edge": {"shift_eV": -0.005, "weight_kept_percent": 68, "on_the_dopant_percent": 0.7, "split_in_the_minority_spin_between": [{"shift_eV": -0.714, "weight_percent": 7}, {"shift_eV": 0.046, "weight_percent": 68}, {"shift_eV": 0.387, "weight_percent": 13}], "minority_spin_over_majority_eV": 0.102}, "valence_edge": {"note": "It isn't well defined, since the dopant spreads its weight over levels that lie well apart.", "split_in_the_majority_spin_between": [{"shift_eV": -0.209, "weight_percent": 13}, {"shift_eV": -0.076, "weight_percent": 51}, {"shift_eV": 0.208, "weight_percent": 15}]}, "gap_between_the_cell's_filled_and_empty_bands_at_the_k_points_run_eV": 0.635, "next_valleys": [{"band": "conduction", "at": "L", "from_the_edge_when_undoped_eV": 0.373, "change_eV": null}, {"band": "conduction", "at": "Γ", "from_the_edge_when_undoped_eV": 0.956, "change_eV": null}], "impurity_bands_in_the_gap": [{"spin": "majority", "mean_eV": 0.42, "range_eV": [0.21, 0.49], "filled_percent": 100, "on_the_dopant_percent": 7, "on_its_neighbours_percent": 27, "can_hold_electrons": 1}, {"spin": "minority", "mean_eV": 1.62, "range_eV": [1.12, 1.81], "filled_percent": 0, "on_the_dopant_percent": 8, "on_its_neighbours_percent": 26, "can_hold_electrons": 1}, {"spin": "majority", "mean_eV": 1.9, "range_eV": [1.63, 2.06], "filled_percent": 0, "on_the_dopant_percent": 5, "on_its_neighbours_percent": 28, "can_hold_electrons": 1}], "energies_looked_at_eV": [-1.0, 3.6]}, "LAK, a meta-GGA made for gaps and bonding": {"k_mesh": "6×6×6, shifted off Γ", "spin": "It was started with a moment, and the array's moments are all parallel. An edge's level is the two spins' mean.", "outcome": "It gives no free carriers.", "moment_bohr_magnetons": {"cell": 1.0, "in_the_dopant's_sphere": 0.05, "in_its_neighbours'": 0.17}, "undoped_gap_eV": 1.645, "gap_change_eV": 0.094, "conduction_edge": {"shift_eV": 0.045, "weight_kept_percent": 75, "on_the_dopant_percent": 0.5, "minority_spin_over_majority_eV": 0.05}, "valence_edge": {"shift_eV": -0.049, "weight_kept_percent": 68, "on_the_dopant_percent": 1.0, "split_in_the_majority_spin_between": [{"shift_eV": -0.224, "weight_percent": 9}, {"shift_eV": -0.082, "weight_percent": 50}, {"shift_eV": 0.074, "weight_percent": 18}], "minority_spin_over_majority_eV": -0.016}, "gap_between_the_cell's_filled_and_empty_bands_at_the_k_points_run_eV": 0.234, "next_valleys": [{"band": "conduction", "at": "L", "from_the_edge_when_undoped_eV": 0.216, "change_eV": null}, {"band": "conduction", "at": "Γ", "from_the_edge_when_undoped_eV": 0.705, "change_eV": null}], "scattering_potential_for_electrons_eV_ang3": 100.0, "impurity_bands_in_the_gap": [{"spin": "majority", "mean_eV": 0.37, "range_eV": [0.12, 0.44], "filled_percent": 100, "on_the_dopant_percent": 7, "on_its_neighbours_percent": 28, "can_hold_electrons": 1}, {"spin": "minority", "mean_eV": 1.19, "range_eV": [0.68, 1.37], "filled_percent": 0, "on_the_dopant_percent": 8, "on_its_neighbours_percent": 26, "can_hold_electrons": 1}, {"spin": "majority", "mean_eV": 1.53, "range_eV": [1.26, 1.68], "filled_percent": 0, "on_the_dopant_percent": 4, "on_its_neighbours_percent": 29, "can_hold_electrons": 1}], "energies_looked_at_eV": [-0.9, 3.2], "notes": ["The cell's own gap is narrower than that between these edges, since other states lie between them."]}, "agreement": "The methods agree on the number of free carriers. At the undoped lattice the gap widens in HSE06, r²SCAN and LAK."}, "run_times": ["PBEsol relaxation of a doped cell in VASP, 6 runs (64 atoms): 234 to 476 s each on 8 vCPUs (AMD EPYC).", "r²SCAN relaxation of a doped cell in VASP, 3 runs (64 atoms): 384 to 3,504 s each on 32 vCPUs (AMD EPYC, Intel Xeon).", "r²SCAN relaxation of a doped cell in VASP (32 atoms): 523 s on 16 vCPUs (AMD EPYC).", "r²SCAN stress of the doped cell in VASP (32 atoms): 1,724 s on 32 vCPUs (Intel Xeon).", "r²SCAN stress of the undoped cell in VASP (32 atoms): 386 s on 16 vCPUs (AMD EPYC).", "r²SCAN bands of the doped cell in VASP (32 atoms): 1,055 s on 32 vCPUs (Intel Xeon).", "r²SCAN bands of the undoped cell in VASP (32 atoms): 435 s on 32 vCPUs (Intel Xeon).", "TASK bands of the doped cell in VASP (32 atoms): 578 s on 32 vCPUs (AMD EPYC).", "TASK bands of the undoped cell in VASP (32 atoms): 309 s on 32 vCPUs (Intel Xeon).", "LAK bands of the doped cell in VASP (32 atoms): 816 s on 32 vCPUs (Intel Xeon).", "LAK bands of the undoped cell in VASP (32 atoms): 281 s on 32 vCPUs (Intel Xeon).", "HSE06 bands of the doped cell in VASP (32 atoms): 1,378 s on 32 vCPUs (Intel Xeon).", "HSE06 bands of the undoped cell in VASP (32 atoms): 437 s on 32 vCPUs (AMD EPYC)."]}